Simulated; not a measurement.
{"formula": "La2RuRh3As4", "space_group": "P-4m2", "property": "Mössbauer parameters", "of": {"nucleus": "99Ru"}, "method": {"name": "r²SCAN", "program": "dft", "known_error": "In our tests its isomer shifts missed 11 measured ones by 0.06 mm/s on average, of a range of 1.9."}, "notes": ["The parameters are for atoms at rest. Velocities are for the γ ray of 89.4 keV. The coupling is eQVzz, for the excited level's tabulated quadrupole moment Q of +231 mb (Stone, IAEA, INDC(NDS)-0833, 2021).", "The isomer shift is against Ru metal, from the density at the nucleus by a straight line that is fitted to the measured shifts of 11 sites. Four of those are complex ions, which we calculated in salts of our own choice. We haven't compared this nucleus's calculated couplings with measured ones."], "structure": {"cell": {"a": 4.32, "c": 9.921}, "sites": [["La", "2g", 0, 0.5, 0.258], ["Ru", "1a", 0, 0, 0], ["Rh", "1b", 0.5, 0.5, 0], ["Rh", "2g", 0, 0.5, 0.6175], ["As", "1c", 0.5, 0.5, 0.5], ["As", "1d", 0, 0, 0.5], ["As", "2g", 0, 0.5, 0.8681]], "relaxed_in": "r²SCAN", "starting_structure": "a calculated one from the Alexandria database"}, "values": {"sites": {"Ru": {"isomer_shift_mm_per_s": -0.61, "quadrupole_coupling_mm_per_s": -0.44, "Vzz_1e21_V_per_m2": -5.64, "asymmetry": 0, "Vzz_axis": "along c"}}}, "ground_state": {"method": "r²SCAN", "program": "dft", "energy_above_hull_meV_per_atom": 0, "magnetic_order": "none"}, "notes_on_the_results": {"notes": ["By Löwdin's projections, Ru's d orbitals hold 7.46 electrons, and dxy + dx²−y² − (dxz + dyz)/2 − dz² is −0.26, with z along the axis of Vzz. These counts move charge from anions to cations, so they compare only between sites with like neighbours, and to about 0.03 electron. A positive imbalance makes Vzz more positive, but uneven p orbitals, which aren't counted, often outweigh it."]}, "run_times": {"this_property": ["r²SCAN single point with electric field gradients (10 atoms, 2,250 k-points): 43 s on 16 vCPUs (AMD EPYC).", "r²SCAN single point with electric field gradients (10 atoms, 1,024 k-points): 69 s on 4 vCPUs (AMD EPYC).", "r²SCAN single point (10 atoms, 486 k-points): 51 s on 4 vCPUs (AMD EPYC).", "Together these used 19 vCPU-minutes."]}}